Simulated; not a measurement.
{"what": "Modifying a surface, as before an etch: added HCl, on AlN(10-10), with one OH on each top Al and one H on each top N", "coverage": "8 HCl molecules in the cell, which is 8.6 per nm², or 4/3 for each (1×1) cell of the unreconstructed face", "series": "The coverage changes, through 1, 2, 4, 6 and 8 in the cell.", "method": "Plane-wave PAW DFT in our DFT code, with a smooth cutoff centred on 570 eV, a Γ-centred 2×2 mesh, a dipole correction, and Gaussian smearing of 0.02 eV, extrapolated to zero. Slabs and gases were relaxed in r²SCAN+rVV10. RPBE, rev-vdW-DF2 and HSE06 are single points on the r²SCAN+rVV10 structures and lattice, and of those only rev-vdW-DF2 has dispersion. The cell keeps the untreated lattice, so a modified layer can be strained. Energies have no zero-point, thermal or spin–orbit terms, and none is a barrier. Each slab's energy had a search for lower electronic states, spin-polarised ones included (a lighter one in HSE06). Each gas is the lowest of a few shapes, in each functional's own lowest spin, which needn't be the measured ground state.", "starting_surface": "Al₄₈H₂₄N₄₈O₁₂, over 92.6 Å². The slab was cut from the bulk crystal, with 4 bilayers and the same ending on its back. That and the lowest 2 bilayers are held. The best arrangements from annealing with the learned potential PET-MAD-S were at most 0.01 eV lower in DFT.", "search": "Basin hopping with short anneals, on the learned potentials PET-MAD-XS and PET-MAD-S (1.6), which have no spin, tried 17,683 structures, with the added atoms on the surface, in its bonds and beneath it. From the lowest, 400 more were tried on another learned potential. The lowest structures at a neighbouring coverage (after a further search) and with other added elements were also tried here, first on a learned potential. The structure shown was missed by this coverage's own search, and found by a further search from a neighbouring coverage's lowest. The surface's own atoms could move, but none was added or lost. A structure didn't count if a molecule had come off (but for a hydride that hydrogen bonds hold), if two like added atoms had bonded, if one lay among the held atoms, or if it stood over 6 Å above the starting top. DFT calculated 30 of them and relaxed 23, with PET-MAD-S choosing the optimiser's steps. The lowest in this cell needn't be the real surface's form, nor one that it can reach.", "known_errors": "This surface's values haven't been checked against measurements. On elemental metals, r²SCAN+rVV10 overbound 14 measured adatoms by a mean 12% of their bonds (0.41 eV), and RPBE erred by 5%. Against nine measured enthalpies of reactions among main-group gases, the bare electronic energies were off by a mean 2% (0.16 eV) in r²SCAN+rVV10, 8% in RPBE, 5% in rev-vdW-DF2 and 2% in HSE06. Against four of tungsten's fluorides, which also lack spin–orbit coupling, r²SCAN+rVV10 overbound by a mean 7% (0.9 eV). Removal energies haven't been checked against measurements, and aren't etch rates. They can jump by several eV between coverages, with how well the hole heals. Of about 1,600 whose remaining atoms another calculation also reached, a fifth were over 10% lower with the rest in its lowest known form. RPBE's removal energies can be far below the others'. In one test each on Si, TiN and HfO₂, relaxing the slabs in RPBE at its own volume raised them by 1, 5 and 19% (up to 0.65 eV), which closed under a fifth of that difference. A second search, twice as hard and from another seed, ended over 0.05 eV a cell above or below the first in 3 of 78 plain overlayers, and in 33 of 76 rebuilt layers. Those 33 differed by a median 3% of the mean reaction energy (0.04 eV), and four by over 10%. On the same structures and one k-point, VASP differed from our DFT code by a mean 0.7% in both 173 reaction energies (0.01 eV) and 100 removal energies (0.03 eV). Lower structures can still have been missed. A rebuilt layer's shift of levels depends on the structure that its search ended in, which all the methods share. In 76 such layers a second search moved it by a mean 22% (0.24 eV) in r²SCAN+rVV10, and by up to 2 eV, with a change of sign. It moved 78 plain overlayers' shifts by a mean 4%, and seven of those by 0.05 to 0.5 eV.", "lowest_structure_in_r²SCAN+rVV10": "Back bonds broken in the cell: 17 (15 of them to the starting surface's bridging OH, NHₓ or F). Added atoms that lie beneath a neighbour, other than H on N, O or a halogen: 0. Atoms other than H, N, O, S and halogens that lie over 1.2 Å from the starting places that they best match: 1 Al (up to 5.8 Å; 1 lifted by over 1.5 Å, and at most 3.1). Still whole: 0 of the 8 HCl. New bonds among the surface's own atoms: 2 Al–N. New bonds to the starting surface's terminal groups aren't counted, though those can take part. Formed, and still on the surface: 1 NH₃ (1 bonded to an atom of the surface) and 3 NH₄⁺.", "reaction_energies_eV (negative is downhill)": [{"reaction": "HCl(g) → HCl(surface, split or whole)", "methods_on_its_sign": "they agree", "mean_from_6_to_8_in_the_cell": {"r²SCAN+rVV10": -1.18, "RPBE": -1.17, "rev-vdW-DF2": -1.12, "HSE06": -1.21}}], "taking_off_an_atom": {"about": "The energy to take one atom of the surface into the gas, alone or with ligands from within 5 Å. PET-MAD-S ranked up to 12 unlike atoms that have enough within that reach, mostly with only their own and the nearest others, and DFT relaxed what the easiest of those left behind. That had no further search, so each value is an upper bound on its reaction's energy in this cell. A lone atom was taken from a modified site. Bonds and moves are net changes, since a like atom can drop into the hole. Only these products were tried.", "from_this_surface": [{"leaves_as": "AlCl₃(g)", "its_unpaired_electrons_in_r²SCAN+rVV10": 0, "energy_eV": {"RPBE": 1.58, "rev-vdW-DF2": 2.59, "HSE06": 2.3}, "methods_on_the_sign": "they agree", "bonds_cut": {"Al–N": 2, "Al–Cl": 3}, "its_ligands": "It had 3 of its 3 ligands, but by the net change it left 2 of those behind, and took 2 from other atoms.", "atoms_tried": 1, "largest_move_of_the_rest_Å": 4.72}, {"leaves_as": "NH₃(g)", "its_unpaired_electrons_in_r²SCAN+rVV10": 0, "energy_eV": {"RPBE": 1.47, "rev-vdW-DF2": 1.71, "HSE06": 1.7}, "methods_on_the_sign": "they agree", "bonds_cut": {"N–H": 1}, "net_bonds_gained_by_the_rest": {"Cl–H": 1}, "its_ligands": "It had 3 of its 3 ligands already.", "atoms_tried": 3, "largest_move_of_the_rest_Å": 1.73, "with_the_rest_in_its_lowest_known_form": {"about": "Another calculation reached a lower structure of the remaining atoms, by taking NH₃ off the surface with added HCl (8 in the cell), in another structure of that surface. Getting there from this one may take several hops, which weren't calculated.", "energy_eV": {"r²SCAN+rVV10": 1.5, "RPBE": 1.45, "rev-vdW-DF2": 1.36, "HSE06": 1.5}}}]}, "the_modified_layer": {"about": "All in r²SCAN+rVV10, as means over each group. For the surface's own atoms, two numbers are the values before and after the modification. Bonds are judged by distance. A back bond joins two of the starting surface's atoms, other than H and terminal groups, and counts as broken once it's 25% longer or another atom has gone into it. ICOHP (more negative for a stronger covalent bond, and not a bond energy) and the bond order ICOBI come from our DFT code's own, still provisional projection, and compare only between bonds of the same elements. Bader's charges are left out where their basins are in doubt. Löwdin's depend on the projection, and show only trends. The starting surface already has atoms like the added ones, so which count as added, here and in the structure, goes only by matching their places, and differs from the net change. That also counts any contact that has only slipped across our limit for a bond, with hardly a move.", "added_atoms": [{"atoms": "6 Cl, bonded to 1 Al", "height_over_those_Å": 1.17, "Bader_charge_e": -0.83, "Löwdin_charge_e": -0.4, "Cl–Al": {"length_Å": 2.276, "range_Å": [2.12, 2.4], "ICOHP_eV": -5.61, "ICOBI": 0.64}}, {"atoms": "2 Cl, held by hydrogen bonds alone", "Bader_charge_e": -0.79, "Löwdin_charge_e": -0.67}, {"atoms": "8 H, bonded to 1 N", "height_over_those_Å": 0.28, "Bader_charge_e": 0.48, "Löwdin_charge_e": 0.36, "H–N": {"length_Å": 1.035, "ICOHP_eV": -8.38, "ICOBI": 0.78}}], "net_change_in_the_count_of_H_atoms, by_their_bonds_to_atoms_other_than_H": {"H on N": 14, "H on O": -6}, "lowest_and_highest_added_atom_over_the_starting_top_Å": [-0.09, 4.83], "mean_distance_to_the_nearest_like_added_atom_Å": {"Cl": 3.59, "H": 1.7}, "the_surface's_atoms": [{"atoms": "2 Al, bonded to 1 Cl of the added atoms", "rise_Å": -0.01, "Bader_charge_e": [2.52, 2.51], "change_of_Löwdin_charge_e": -0.11, "back_bonds_an_atom": {"before": 3.0, "kept": 2.0, "broken": 1.0}, "kept_back_bonds": {"to": "N", "length_Å": [1.891, 1.873], "ICOHP_eV": [-5.44, -5.56], "ICOBI": [0.586, 0.613]}}, {"atoms": "1 lifted Al, bonded to 4 Cl of the added atoms", "rise_Å": 3.11, "Bader_charge_e": [2.52, 2.51], "change_of_Löwdin_charge_e": -0.31, "back_bonds_an_atom": {"before": 3.0, "kept": 1.0, "broken": 2.0, "new": {"N": 1.0}}, "kept_back_bonds": {"to": "N", "length_Å": [1.896, 2.0], "ICOHP_eV": [-5.42, -4.18], "ICOBI": [0.558, 0.442]}}, {"atoms": "1 lifted N, bonded to 2 H of the added atoms", "rise_Å": 4.88, "Bader_charge_e": [-2.09, -1.11], "change_of_Löwdin_charge_e": 0.44, "back_bonds_an_atom": {"before": 3.0, "kept": 0.0, "broken": 3.0}}, {"atoms": "2 lifted N, bonded to 3 H of the added atoms", "rise_Å": 5.94, "Bader_charge_e": [-2.09, -1.12], "change_of_Löwdin_charge_e": 0.43, "back_bonds_an_atom": {"before": 3.0, "kept": 0.0, "broken": 3.0}}], "broken_back_bonds_in_the_cell": 17, "held_by_hydrogen_bonds_alone": {"NH₄⁺": 3, "Cl⁻": 2}}, "levels_eV": {"about": "The edges are the highest filled and lowest empty levels on the mesh, from the vacuum over the top face. The whole slab's are often states of its untreated back, so the upper half's take only levels with a third or more of their weight above about the starting slab's middle, and can jump by 1 eV or more as a level crosses that share. They are a thin slab's, which may be surface states, and aren't the bulk's ionisation energy or electron affinity.", "edges": {"r²SCAN+rVV10": {"before": {"whole_slab": [-6.93, -1.84], "upper_half": [-6.93, -1.84]}, "after": {"whole_slab": [-6.51, -2.61], "upper_half": [-6.51, -2.61]}}, "HSE06": {"before": {"whole_slab": [-7.52, -1.68], "upper_half": [-7.52, -1.68]}, "after": {"whole_slab": [-7.12, -2.43], "upper_half": [-7.12, -2.43]}}}, "rise_of_the_vacuum_level_over_the_held_atoms'_potential": {"RPBE": 0.62, "rev-vdW-DF2": 0.62, "HSE06": 0.66}}, "other_structures": {"others_that_r²SCAN+rVV10_relaxed_to_within_0.01_to_0.2_eV_a_cell": 2, "some_with_other_sites_or_bonds (which needn't be the next lowest)": [{"r²SCAN+rVV10_energy_above_this_one_eV_a_cell": 0.76, "added_atoms": "8 H bonded to 1 N; 5 Cl bonded to 1 Al; 3 Cl held by hydrogen bonds alone. Broken bonds of the surface's own: 16. New ones: 1."}, {"r²SCAN+rVV10_energy_above_this_one_eV_a_cell": 2.82, "added_atoms": "8 H bonded to 1 N; 5 Cl bonded to 2 Al; 3 Cl bonded to 1 Al. Broken bonds of the surface's own: 16."}, {"r²SCAN+rVV10_energy_above_this_one_eV_a_cell": 4.2, "added_atoms": "4 Cl bonded to 1 Al; 4 Cl held by hydrogen bonds alone; 4 H bonded to 1 N; 4 H bonded to 1 O. Broken bonds of the surface's own: 6."}]}, "structure": {"about": "Relaxed in r²SCAN+rVV10, in Cartesian Å, and without its 90 deepest atoms.", "cell": [[10.556, 0.0, 0.0], [-4.685, 8.773, 0.0], [0.0, 0.0, 33.0]], "added": ["H 1.72 0.40 20.16", "Cl 5.19 0.57 19.46", "H 0.75 5.57 19.46", "H 3.13 0.53 19.23", "H 0.49 7.23 19.13", "H -0.71 6.08 18.76", "H 1.62 1.07 18.64", "H 5.96 2.41 18.61", "H 6.69 3.97 18.30", "Cl -2.75 6.07 18.24", "Cl 0.26 2.85 17.95", "Cl 3.10 4.42 17.90", "Cl 2.91 1.36 16.33", "Cl 0.71 5.52 15.77", "Cl 7.96 1.12 15.27", "Cl 5.90 5.52 15.23"], "others": ["N 2.09 0.36 19.21", "N 0.32 6.24 18.83", "H -2.76 8.18 18.83", "N 6.06 3.22 17.96", "H 0.71 6.09 17.89", "H 5.11 3.62 17.83", "H 6.41 2.88 17.07", "Al 1.75 3.42 16.28", "H -2.66 6.80 15.57", "H -0.45 2.76 15.48", "H -1.74 8.13 15.44", "H 3.47 4.84 15.40", "H -1.07 6.63 15.29", "H 0.59 1.59 15.14", "H 3.85 3.31 15.04", "N -1.89 7.20 15.03", "N 0.42 2.59 14.98", "N 3.11 4.00 14.93", "Al 7.96 1.51 13.18", "Al 0.19 2.95 13.17", "Al 5.66 5.88 13.14", "Al -2.10 7.37 13.13", "Al 2.94 4.34 13.12", "O 4.30 1.89 12.97", "O 1.66 0.16 12.92", "O -0.68 4.51 12.90", "O 4.81 7.48 12.90", "O 7.15 3.10 12.88", "O 2.11 5.96 12.86", "H 6.07 0.05 12.69", "N 9.64 1.66 12.31", "N -3.24 6.07 12.31", "Al 2.79 1.47 12.26", "N 1.81 3.11 12.26", "N 4.60 4.64 12.25", "N 6.99 0.19 12.24", "Al 0.38 5.88 12.24", "Al 5.44 2.94 12.23", "N -0.55 7.42 12.22", "Al 0.00 0.02 12.22", "Al -2.34 4.41 12.21", "Al 3.14 7.27 12.21"]}, "run_times": ["r²SCAN+rVV10 relaxation of the starting surface in our DFT code, with other functionals' single points (132 atoms): 352 s on 16 vCPUs (AMD EPYC).", "r²SCAN+rVV10 relaxations of a gas in our DFT code, with other functionals' single points, 3 runs (2 to 4 atoms): 56 to 291 s each on 8 vCPUs (AMD EPYC).", "r²SCAN+rVV10 relaxations with the treatment undone, in our DFT code (132 atoms): 1,389 s on 16 vCPUs (AMD EPYC 9755).", "HSE06 single points in our DFT code, from r²SCAN+rVV10's states (132 atoms): 659 s on 32 vCPUs (AMD EPYC 9755).", "basin hopping on the learned potentials PET-MAD-XS and PET-MAD-S (1.6), 5 runs (148 atoms): 3,616 to 6,784 s each on 16 vCPUs (AMD EPYC, Intel Xeon).", "random changes to structures, with no calculation, 2 runs: 9 to 11 s each on 4 vCPUs (Intel Xeon).", "relaxations with a learned potential, and not DFT, 5 runs (148 atoms): 4 to 48 s each on one shared H100.", "r²SCAN+rVV10 relaxations of a coverage's candidates in our DFT code, with other functionals' single points, 4 runs (148 atoms): 608 to 2,723 s each on 16 vCPUs (AMD EPYC, AMD EPYC 9755, Intel Xeon, Intel Xeon 6975P-C).", "r²SCAN+rVV10 relaxations of the surfaces that products leave behind, in our DFT code, with other functionals' single points (144 atoms): 2,324 s on 16 vCPUs (AMD EPYC 9755).", "HSE06 single points in our DFT code, from r²SCAN+rVV10's states (148 atoms): 65 s on one H100."]}